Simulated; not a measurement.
{"formula": "CsRbAuH3", "space_group": "P6_3/mmc", "property": "Mössbauer parameters", "of": {"nucleus": "197Au"}, "method": {"name": "r²SCAN", "program": "dft", "known_error": "Those of linear gold(I) were 11 to 38% too small, and those of square-planar gold(III) up to 1.9 mm/s off, most of all where the measured one is near zero."}, "notes": ["Spin–orbit coupling is left out, which can move the gradients at and beside Au. In our tests it moved some heavy elements' by next to nothing, and Bi's in Bi₂Se₃ by over half.", "The remaining notes are on the crystal's structure and ground state.", "The gap in r²SCAN is typically 20 to 30% too narrow, by our tests."], "values": {"sites": {"Au": {"isomer_shift_mm_per_s": null, "quadrupole_splitting_mm_per_s": 10.25, "Vzz_1e21_V_per_m2": 96.6, "asymmetry": 0, "Vzz_axis": "along c"}}}, "structure": {"cell": {"a": 6.742, "c": 7.355}, "sites": [["Cs", "2c", "1/3", "2/3", 0.25], ["Rb", "2a", 0, 0, 0], ["Au", "2d", "1/3", "2/3", 0.75], ["H", "6h", 0.814, 0.628, 0.25]], "relaxed_in": "r²SCAN", "starting_structure": "a calculated one from the Alexandria database"}, "ground_state": {"method": "r²SCAN", "program": "dft", "energy_above_hull_meV_per_atom": 42, "magnetic_order": "none"}, "notes_on_the_results": {"notes": ["The parameters are for atoms at rest. Velocities are for the γ ray of 77.3 keV. The splitting has the sign of eQVzz, for the ground level's tabulated quadrupole moment Q of +547 mb (Stone, IAEA, INDC(NDS)-0833, 2021).", "At Au the isomer shift comes out as +2.34 mm/s.", "By Löwdin's projections in the DFT code, Au's d orbitals hold 9.68 electrons, and dxy + dx²−y² − (dxz + dyz)/2 − dz² is −0.04, with z along the axis of Vzz. These counts move charge from anions to cations, so they compare only between sites with like neighbours, and to about 0.03 electron. A positive imbalance makes Vzz more positive, but uneven p orbitals, which aren't counted, often outweigh it.", "The isomer shift is against a source in Pt, from the density at the nucleus by a straight line that is fitted to the measured shifts of 12 sites. It misses those by nearly a fifth of their range, so the shift isn't given as a value."]}, "run_times": {"this_property": ["r²SCAN single point with electric field gradients (12 atoms, 180 k-points): 15 s on 4 vCPUs (Intel Xeon).", "r²SCAN single point (12 atoms, 180 k-points): 13 s on 4 vCPUs (Intel Xeon).", "Together these used 1.9 vCPU-minutes."]}}